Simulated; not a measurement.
{"formula": "RuRhP", "space_group": "Pnma", "property": "optical response and colour of a metal", "method": {"name": "r²SCAN", "program": "dft", "known_error": "In our tests on 21 metals, its reflectance near 633 nm missed the measured one by 4 percentage points in the median, but by 19 to 28 in copper, TiN and AuAl₂, and in an earlier test by 38 in VN."}, "notes": ["The spectrum is that of independent particles, without local fields or spin–orbit coupling. The free electrons' damping isn't calculated, but taken as 0.1 eV. The transitions between bands are smeared by 0.1 eV, and their lifetimes, which would smooth peaks and dips, are left out.", "A reflectance is a flat surface's at normal incidence, and the colour is that of its mirror reflection in daylight. They and ε are means over polarisations. The film is free-standing and has that mean ε, and the sunlight is AM1.5G. The sphere is far smaller than the wavelength, and a value for a range is a mean over photon energy. The dip is the lowest clear local minimum from 390 to 750 nm, and its place is only rough.", "The lowest plasmon is taken as the first energy at which ε₁ rises through zero with an ε₂ under 2, or under 5 if that zero is sharp. The strongest peak of energy loss can lie far higher. Over 8 eV ε₁ often grazes zero, so the plasmon can be many eV wide, and another zero could have counted. Its energy hasn't been tested against measurement."], "values": {"unscreened_plasma_energy_of_free_electrons_eV": 2.06, "least_unscreened_plasma_energy_over_polarisations_eV": 1.91, "polarisation_of_plasmon_and_onset": "along c", "lowest_plasmon_eV": 23.4, "interband_onset_eV": null, "reflectance_percent": {"450 nm": 50, "550 nm": 49, "633 nm": 46, "650 nm": 46}, "permittivity_at_633_nm": {"ε1": 6.1, "ε2": 16}, "dip_in_reflectance": {"wavelength_nm": 630, "reflectance_percent": 46}, "interband_ε2": {"0.5 eV": 86, "0.75 eV": 65, "1 eV": 41, "1.25 eV": 35, "1.5 eV": 24, "2 eV": 17, "3 eV": 15, "5 eV": 11}, "colour_CIELAB": {"L*": 75, "a*": -1, "b*": -1, "C*": 2}, "sunlight_absorbed_by_an_opaque_piece_percent": 44, "daylight_through_a_10_nm_film_percent": 24, "width_of_hyperbolic_range_eV": 0.0, "absorption_of_a_small_sphere_in_water_um2_per_um3": {"400 to 700 nm": 13, "700 to 1350 nm": 5.2}, "mean_interband_ε2_from_800_to_2500_nm": 48}, "structure": {"cell": {"a": 6.103, "b": 3.855, "c": 6.769}, "sites": [["Ru", "4c", 0.1443, 0.25, 0.0698], ["Rh", "4c", 0.0429, 0.25, 0.6581], ["P", "4c", 0.2696, 0.25, 0.384]], "relaxed_in": "r²SCAN", "starting_structure": "a calculated one from the Alexandria database"}, "ground_state": {"method": "r²SCAN", "program": "dft", "energy_above_hull_meV_per_atom": 88, "magnetic_order": "none"}, "notes_on_the_results": {"notes": ["The free electrons' plasma energy is 2.06 eV (1.9 along a, 2.0 along b and 2.2 along c). The plasmon is given for light polarised along c, where the crystal conducts best. That polarisation's ε₁ first rises through zero at 0.52 eV, but with an ε₂ of 102 that is too damped to count as a plasmon. The lowest zero that is sharp, or has little loss, is the plasmon at 23.40 eV.", "For light polarised along c, the ε₂ of the transitions between bands is already over 1 at 0.3 eV, the lowest energy that is looked at, so no onset is given. A clear window, in which it stays under 1 just above the plasmon, is looked for only where the plasmon lies under 5 eV.", "At 633 nm, depending on the polarisation, it reflects 49% along a, 43% along b and 46% along c, a contrast of 6 points.", "The absorption of a small sphere of it in water has no strong, clear peak between 0.5 and 5 eV, but rises to 43 μm² per μm³ by 5 eV. The sphere's plasmon needs ε₁ near −3.5 and a small ε₂.", "From 0.37 eV to 1.91 eV, ε₁ is negative for one polarisation and positive for another, and that is the widest of several such stretches. But to count as hyperbolic it has to be larger in size than ε₂ in both, and no such range is 0.05 eV wide. Within that stretch it comes nearest at 0.92 eV, where ε is 20 + 36i along a, −9.2 + 46i along b and −26 + 54i along c."]}, "run_times": {"this_property": ["r²SCAN single point with independent-particle optics (12 atoms, 400 k-points, 200-point k-mesh for the optics, 168 bands, k·p interpolation between the k-points): 2.6 min on 4 vCPUs (Intel Xeon)."]}}